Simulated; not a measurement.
{"formula": "SiO2", "space_group": "P6_3/mmc", "property": "Seebeck coefficient against doping and temperature", "of": {"carriers": "electrons"}, "method": {"name": "Boltzmann equation at a constant relaxation time, on HSE06's bands with spin–orbit coupling, as our own script fitted them to its levels and r²SCAN's", "program": "The DFT code and BoltzTraP2 26.3.1", "known_error": "In our only tests with gaps over 1 eV in r²SCAN, on three oxides and TiCoSb, whose gaps reach 2.2 eV, it fell short of all 14 measured coefficients, typically by a third. Our checks add no k-points between the lines that a note describes, so a value can occasionally be off by several times what they show, above all where many bands cross near an edge, as in a supercell."}, "notes": ["Each mass is that of one parabolic band with as many electrons and the same conductivity or Seebeck coefficient.", "The values without an axis are for grains of all orientations side by side.", "While one sign of carrier conducts, the coefficient depends on how the relaxation time changes with energy, and not on its length. The second set of values has scattering in proportion to the density of states, which in doped crystals missed measurements by more, nearly always falling short, and sometimes had the wrong sign.", "The highest power factor is sought among the dopings of 10¹⁷ to 10²¹ per cm³ that give the coefficient the carriers' own sign, and leave the Fermi level within 0.5 eV of the gap.", "Doping only moves the Fermi level in the static crystal's bands, which is crude at 10²¹ per cm³. Phonon drag and polarons are left out, and whether the crystal can be so doped or so heated isn't calculated.", "The remaining notes are on the crystal's structure and ground state.", "The gap in r²SCAN is typically 20 to 30% too narrow, by our tests."], "caution": "Some of these results are doubtful; see the notes after them.", "structure": {"cell": {"a": 5.234, "c": 8.541}, "sites": [["Si", "4f", "1/3", "2/3", 0.0624], ["O", "2c", "1/3", "2/3", 0.25], ["O", "6g", 0.5, 0, 0]], "relaxed_in": "r²SCAN", "starting_structure": "a calculated one from the Materials Project"}, "values": {"net_doping_per_cm3": [1e+18, 1e+19, 1e+20, 1e+21], "seebeck_coefficient_microvolt_per_K": {"300 K": [-429, -237, -83, null], "600 K": [-520, -324, -143, null], "900 K": [-572, -375, -187, null]}, "seebeck_coefficient_with_scattering_by_density_of_states_microvolt_per_K": {"300 K": [-381, -194, -59, null], "600 K": [-475, -280, -109, null], "900 K": [-526, -330, -147, null]}, "seebeck_coefficient_by_axis_microvolt_per_K": {"a": {"300 K": [-429, -237, -84, null], "600 K": [-521, -324, -144, null], "900 K": [-573, -375, -187, null]}, "c": {"300 K": [-430, -237, -81, null], "600 K": [-519, -323, -142, null], "900 K": [-572, -374, -186, null]}}, "conductivity_over_relaxation_time_1e18_per_ohm_m_s": {"300 K": [0.046, 0.46, 4.5, null], "600 K": [0.045, 0.45, 4.5, null], "900 K": [0.045, 0.45, 4.4, null]}, "conductivity_over_relaxation_time_by_axis_1e18_per_ohm_m_s": {"a": {"300 K": [0.046, 0.45, 4.5, null], "600 K": [0.045, 0.45, 4.5, null], "900 K": [0.045, 0.45, 4.5, null]}, "c": {"300 K": [0.046, 0.46, 4.5, null], "600 K": [0.045, 0.45, 4.5, null], "900 K": [0.045, 0.45, 4.4, null]}}, "fermi_level_above_the_conduction_band_bottom_eV": {"300 K": [-0.06, 0.0, 0.12, null], "600 K": [-0.18, -0.06, 0.11, null], "900 K": [-0.32, -0.14, 0.08, null]}, "conductivity_mass_in_electron_masses": {"300 K": [0.62, 0.62, 0.62, null], "600 K": [0.62, 0.62, 0.63, null], "900 K": [0.63, 0.63, 0.63, null]}, "seebeck_mass_in_electron_masses": {"300 K": [0.61, 0.61, 0.62, null], "600 K": [0.62, 0.62, 0.61, null], "900 K": [0.61, 0.61, 0.61, null]}, "highest_power_factor_over_relaxation_time_1e10_W_per_m_K2_s": {"300 K": 3.4, "600 K": 9.2, "900 K": 17}, "doping_at_that_power_factor_per_cm3": {"300 K": 5e+19, "600 K": 1e+20, "900 K": 2e+20}, "seebeck_coefficient_at_that_power_factor_microvolt_per_K": {"300 K": -126, "600 K": -135, "900 K": -135}, "gap_of_these_bands_eV": 7.16}, "ground_state": {"method": "r²SCAN", "program": "dft", "energy_above_hull_meV_per_atom": 24, "magnetic_order": "none"}, "notes_on_the_results": {"notes": ["The bands are r²SCAN's, corrected by a fit to HSE06's own levels at 39 k-points. Near the edges the fit misses a point that is left out of it by about 1 meV, on average.", "The bands have a gap of 7.16 eV, against a gap of 6.05 eV in r²SCAN with spin–orbit coupling.", "Within 0.3 eV of their bottom, the conduction bands have minima at Γ (one valley).", "The sums count the calculated bands' states within 1.2 eV of the band edges, with BoltzTraP2's limit on the Fermi function's argument (fd._FD_XMAX) set to 60. For the second set, our script finds the mean squared velocity at each energy in bins of 0.005 meV, on up to eight randomly shifted k-meshes.", "BoltzTraP2 interpolated the bands from 253 k-points that symmetry leaves distinct, and misses further points near the edges by about 1 meV. The crystal's lattice planes lie up to 8.5 Å apart, so each k-point near a band edge was put on a line of 20 across the zone, at right angles to those planes. As a check, the sums were repeated with lines of half as many, and with a Fourier series that is smoother from one line to the next, each time with other random shifts. That changes the given tables of Seebeck coefficients and conductivities by 5% or less, with a coefficient's size taken as at least 86 μV/K and at most 500.", "A null Seebeck coefficient at one doping is where the Fermi level would lie over 0.5 eV beyond the gap, which wasn't calculated.", "The remaining notes are on the crystal's structure and ground state.", "The crystal lies 24 meV per atom above another structure of this formula, a measured one (COD 9005017) in space group P3_221."]}, "run_times": {"this_property": ["r²SCAN+SOC single point with band energies, 4 runs (12 atoms, 75 k-points): from 4 s (bands at 8 k-points) to 12 s (bands at 61 k-points) on 16 vCPUs (AMD EPYC), summing to 32 s.", "Gaussian-process model of a hybrid's correction to the bands, 3 runs: 1 s each on 4 vCPUs (Intel Xeon), summing to 3 s.", "HSE06+SOC single point with band energies, 2 runs (12 atoms, 48 k-points, light settings): 69 s (bands at 13 k-points) and 95 s (bands at 18 k-points) on 16 vCPUs (AMD EPYC).", "r²SCAN+SOC single point with band energies (12 atoms, 75 k-points, bands at 192 k-points): 36 s on 16 vCPUs (Intel Xeon).", "BoltzTraP2, band interpolation and Boltzmann transport, 3 runs (12 atoms, 8 bands): from 29 s (138 irreducible k-points) to 41 s (253 irreducible k-points) on 4 vCPUs (AMD EPYC), summing to 1.7 min.", "BoltzTraP2, band interpolation and search for valleys (12 atoms, 8 bands, 67 irreducible k-points): 4 s on 4 vCPUs (AMD EPYC).", "Together these used 69 vCPU-minutes."]}}